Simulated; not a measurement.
{"formula": "Y7Rh2S2", "space_group": "Imm2", "property": "relaxed structure and formation energy", "method": {"name": "r²SCAN", "program": "dft", "known_error": "On alloys and other crystals with few anions or none in our tests, it missed measured formation enthalpies by 0.05 eV per atom and volumes by 1.5% on average. Its competing phases and elements may have used any of our builds. Put on one zero, their energies agreed within 0.13 meV per atom in nine of ten, but about one magnetic run in fifty ended in another state."}, "notes": ["The hull is built from a list of measured and predicted phases of these elements, in the same method. Most of those were relaxed by a learned potential and then loosely by DFT, which in a few left the potential's cell as it was.", "In our tests the cohesive energies of 22 transition metals missed by 0.4 eV per atom on average, and a compound carries its elements' errors in proportion.", "The states at the Fermi level are averaged over about 0.1 eV.", "A label such as Y1 counts that element's sites, in the structure's order.", "The formation energy is relative to hcp Y (ferromagnetic in r²SCAN, unlike the real metal; the moments lower that metal by about 40 meV per Y atom), fcc Rh and orthorhombic S₈.", "Our list of phases has no other structure of this formula, so none was compared."], "structure": {"cell": {"a": 3.854, "b": 15.021, "c": 9.159}, "sites": [["Y", "2a", 0, 0, 0], ["Y", "4d", 0, 0.1193, 0.3953], ["Y", "4d", 0, 0.3178, 0.6084], ["Y", "4d", 0, 0.366, 0.2395], ["Rh", "4d", 0, 0.2418, 0.9127], ["S", "2a", 0, 0, 0.6422], ["S", "2b", 0, 0.5, 0.7435]], "relaxed_in": "r²SCAN", "before_relaxation": {"source": "a guess, made by putting other elements into a structure that a learned potential had relaxed, and scaling its cell", "space_group": "Imm2", "cell": {"a": 3.78, "b": 15.166, "c": 9.186}, "sites": [["Y", "2a", 0, 0, 0], ["Y", "4d", 0, 0.122, 0.4067], ["Y", "4d", 0, 0.3178, 0.6138], ["Y", "4d", 0, 0.3617, 0.2513], ["Rh", "4d", 0, 0.2403, 0.9126], ["S", "2a", 0, 0, 0.6562], ["S", "2b", 0, 0.5, 0.7514]]}}, "values": {"formation_energy_eV_per_atom": -1.134, "energy_above_hull_meV_per_atom": 65, "cohesive_energy_eV_per_atom": 5.28, "band_gap_eV": 0.0, "states_at_fermi_level_per_eV_per_atom": 0.56, "unenhanced_sommerfeld_coefficient_mJ_per_K2_per_mol_of_atoms": 1.32, "density_g_per_cm3": 5.59, "volume_Å3_per_atom": 24.1, "magnetic_order": "none", "dimensions_of_bonding": 3, "is_polar": true, "nearest_neighbours_Å": {"Y–Rh": 2.78, "Y–S": 2.89}, "neighbours": {"Y1": "3 S (2 at 2.95 and 1 at 3.28 Å), 8 Y (4 at 3.49 and 4 at 3.67 Å) and 2 Rh at 3.72 Å", "Y2": "2 Rh at 2.85 Å, 3 S (1 at 2.89 and 2 at 2.98 Å) and 6 Y at 3.39 to 3.70 Å", "Y3": "3 Rh (2 at 2.78 and 1 at 3.01 Å), 1 S at 3.00 Å and 8 Y at 3.39 to 3.57 Å", "Y4": "2 S at 2.93 Å, 3 Rh (2 at 2.97 and 1 at 3.53 Å) and 7 Y at 3.46 to 3.70 Å", "Rh": "9 Y (7 at 2.78 to 3.01 and 2 at 3.53 to 3.72 Å)", "S1": "7 Y (2 at 2.89, 4 at 2.93 and 1 at 3.28 Å)", "S2": "8 Y (2 at 2.95, 4 at 2.98 and 2 at 3.00 Å)"}, "shortest_distances_of_other_pairs_Å": {"Rh–Rh": 3.85}, "lowest_mixture_of_other_formulas": [{"formula": "Y6RhS4", "space_group": "Cmcm", "share_of_atoms": 0.5, "formation_energy_eV_per_atom": -1.837, "structure_is_by_analogy": true}, {"formula": "Y5Rh2", "space_group": "C2/c", "share_of_atoms": 0.318, "formation_energy_eV_per_atom": -0.586, "structure_is_by_analogy": true}, {"formula": "Y3Rh", "space_group": "Pnma", "share_of_atoms": 0.182, "formation_energy_eV_per_atom": -0.52, "structure_is_from": "the Materials Project"}], "energy_above_that_mixture_meV_per_atom": 65}, "notes_on_the_results": {"notes": ["DFT reaches this structure both by itself and after a learned potential has taken the relaxation's first steps. No distortion of lower symmetry was looked for, except any that an order of spins or orbitals brings, so the crystal may be unstable against one.", "Through its 1 to 3 S, each Y shares a face with 0 to 1 Y, edges with 0 to 2 Y, and corners with 7 to 16 Y (Y–S–Y 69 to 145°). That count leaves out Rh.", "No lower state came from starting with parallel spins. The first, coarse run had moments, which died in the relaxation."]}, "run_times": {"relaxation_and_ground_state": ["The learned potential PET-MAD, first guess at the structure, which DFT may not use (11 atoms): 15 s on 4 vCPUs (AMD EPYC).", "r²SCAN single point, 5 runs (11 atoms): from 12 s (135 k-points, light settings) to 42 s (135 k-points, spin-polarised, light settings) on 4 vCPUs (AMD EPYC), summing to 2.7 min.", "r²SCAN single point (11 atoms, 400 k-points): 12 s on 16 vCPUs (AMD EPYC).", "r²SCAN relaxation, 5 runs (11 atoms, spin-polarised): from 38 s (81 k-points, 6 steps) to 98 s (160 k-points, 7 steps) on 16 vCPUs (AMD EPYC), summing to 5.4 min.", "r²SCAN single point with band energies (11 atoms, 216 k-points, bands at 160 k-points): 25 s on 16 vCPUs (AMD EPYC).", "Together these used 1.8 vCPU-hours."]}}